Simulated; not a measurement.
{"title": "SiCl₂(g) + H* → SiHCl₂*, at a surface Si atom on H-covered Si₀.₅Ge₀.₅(001)-2×1, strained to the lattice of Si (−2.0%)", "sort": "insertion in a surface bond", "process": "epitaxy on Si₀.₅Ge₀.₅ from the vapour, or its doping, pretreatment or contamination", "equation": "SiCl₂(g) + H* → SiHCl₂*", "surface": "H-covered Si₀.₅Ge₀.₅(001)-2×1, strained to the lattice of Si (−2.0%): rows of dimers, eight to a cell. Each dangling bond bears H. The site is a surface Si atom. In the equation, * marks a group on the surface.", "molecules": ["dichlorosilylene"], "series": [{"series": "insertion in a surface bond, as the crystal changes (reaction: SiCl₂(g) + H* → SiHCl₂*; face: (001)-2×1; cover of the other sites: H; strain: that of growth on Si; at a surface Si atom)", "what_changes": "the crystal", "here": "Si₀.₅Ge₀.₅"}, {"series": "insertion in a surface bond, as the reaction changes (crystal: Si₀.₅Ge₀.₅; face: (001)-2×1; cover of the other sites: H; strain: that of growth on Si; at a surface Si atom)", "what_changes": "the reaction", "here": "SiCl₂(g) + H* → SiHCl₂*"}], "method": {"slab": "The slab has 7 atomic layers, and was built, before its strain, at the weighted mean of the r²SCAN+rVV10 lattice constants of Si and Ge. Its atoms are in one fixed random arrangement, apart from the site's, and other arrangements would give other values. Its lowest two layers are held, as is the underside's ending of H. The top's reconstruction and cover were chosen, and weren't tested against others. For this record DFT relaxed all but the 64 held atoms of the slab's 160 (Ge₅₅Si₅₇H₄₈), in a periodic cell of 15.37 by 15.37 Å at 90° (2.36 nm²) that is 25 Å high.", "dft": "Plane-wave PAW DFT in our DFT code, with a cutoff of 510 eV (around which the plane waves fade out), the single k-point (0.25, 0.25), Gaussian smearing of 0.02 eV and a dipole correction. Each gas is one molecule in a box, at the same cutoff. Structures were converged on r²SCAN+rVV10's own forces, to 0.03 eV/Å unless a doubt says otherwise, by our optimiser, in which a learned potential only chooses the next point. Each energy is then a single point with a search for lower electronic states, magnetic ones included. The values in HSE06-D3(BJ), rev-vdW-DF2, RPBE and ωB97M-V are such single points on r²SCAN+rVV10's structures, and not those methods' own minima or saddles. RPBE has no dispersion term, so can put a state that dispersion binds, as it does a large adsorbed molecule, far too high.", "search": "Paths were searched with the potential PET-MAD (PET-MAD-S 1.6, learned from r²SCAN without spin), with D3(BJ) added. From 1 choice of reacting atoms it relaxed 112 poses with the bonds half made, tried to climb from 19 of them to saddles, and drove the bonds from 10 other starts, and found 27 paths, repeats included. 3 of the lowest paths were then tried in DFT. The record gives one that runs downhill from the gas if there is one, and otherwise the lowest, preferring those without side reactions. Each saddle has a negative curvature in DFT, and was followed down on both sides. A lower path, or another reaction altogether, may exist. Any barrier between the gas and the path's start wasn't searched for in DFT.", "zero_point_terms": "They are harmonic, from the vibrations of 9 atoms at and around the reacting bonds, with all the others held. Each is for r²SCAN+rVV10's own states, and needn't suit a method whose value is between others.", "warnings": "The optimiser's points go through the program's interface for dynamics, which can warn of a trajectory's energy whenever the search jumps to an unrelated structure. A real change of electronic state at a given structure shows against its single point, and is then listed as a doubt."}, "known_errors": ["This sort of step hasn't been checked against measurements. Where 17 of our saddles' energies from the gas were set against experiments, mostly for small molecules on silicon and metals, r²SCAN+rVV10 was off by 0.38 eV on average (70% of their mean size), and too low in 16. On the same structures the error was 0.30 eV (55%) in rev-vdW-DF2, 0.28 eV (51%) in RPBE.", "In 94 random steps of this kind, a second search with two to four times the tries found a path more than 0.1 eV lower, or one with no barrier, in 6, where barriers averaged 1.0 eV. Six slower ones hadn't ended, and neither search can find a mechanism that wasn't among its routes.", "On our structures, mostly of non-metals, VASP's single points repeated 133 of r²SCAN+rVV10's barriers to 0.008 eV on average (1% of their mean size), and 159 reaction energies to 0.012 eV (1%). A finer k-mesh moved such values by under 0.01 eV on average (under 1%), and by 0.17 eV at most.", "Energies are electronic ones, extrapolated to no smearing, with no zero-point, thermal or entropy terms and no spin–orbit coupling. They hold for this slab and coverage, and the slab's size wasn't varied for this case."], "reacting_bonds": {"site_and_mechanism": "the Si atom enters the Si–H bond", "bonds_to_form": ["Si161–Si11", "Si161–H159"], "bonds_to_break": ["Si11–H159"]}, "outcome": "One saddle was found on the path.", "values": [{"quantity": "barrier", "definition": "The energy of the saddle less that of the path's start.", "eV": {"r²SCAN+rVV10": 0.59, "HSE06-D3(BJ)": 0.78, "rev-vdW-DF2": 0.67, "RPBE": 0.45, "ωB97M-V": 0.86}, "agreement": "The slab's 4 methods with dispersion span 0.27 eV, or 46% of r²SCAN+rVV10's value.", "zero_point_term_to_add_eV": {"r²SCAN+rVV10": -0.02}}, {"quantity": "saddle's energy from the gas", "definition": "The energy of the saddle less that of the reactants apart. It's negative where the saddle lies below the gas's level.", "eV": {"r²SCAN+rVV10": -0.06, "HSE06-D3(BJ)": -0.18, "rev-vdW-DF2": 0.11, "RPBE": 0.73, "ωB97M-V": 0.29}, "agreement": "The slab's 4 methods with dispersion disagree on the sign, and span 0.47 eV. RPBE, without dispersion, has the opposite sign to r²SCAN+rVV10.", "zero_point_term_to_add_eV": {"r²SCAN+rVV10": 0.0}}, {"quantity": "reverse barrier", "definition": "The energy of the saddle less that of the path's end.", "eV": {"r²SCAN+rVV10": 1.97, "HSE06-D3(BJ)": 2.0, "rev-vdW-DF2": 1.84, "RPBE": 1.91, "ωB97M-V": 2.09}, "agreement": "The slab's 4 methods with dispersion span 0.25 eV, or 13% of r²SCAN+rVV10's value.", "zero_point_term_to_add_eV": {"r²SCAN+rVV10": -0.07}}, {"quantity": "largest rise", "definition": "Each method's own largest rise from one state to a later one, between the reactants and the products, among the states that it calculated. In r²SCAN+rVV10 it's from the path's start to the saddle.", "eV": {"r²SCAN+rVV10": 0.59, "HSE06-D3(BJ)": 0.78, "rev-vdW-DF2": 0.67, "RPBE": 0.73, "ωB97M-V": 0.86}, "agreement": "The slab's 4 methods with dispersion span 0.27 eV, or 46% of r²SCAN+rVV10's value.", "zero_point_term_to_add_eV": {"r²SCAN+rVV10": -0.02}}, {"quantity": "adsorption energy", "definition": "The energy of the path's start less that of the reactants apart. It's negative where the gas binds, before it reacts. Only places near the reacting sites were searched.", "eV": {"r²SCAN+rVV10": -0.65, "HSE06-D3(BJ)": -0.95, "rev-vdW-DF2": -0.56, "RPBE": 0.28, "ωB97M-V": -0.57}, "agreement": "The slab's 4 methods with dispersion agree on the sign, and span 0.39 eV, or 60% of r²SCAN+rVV10's value. RPBE, without dispersion, has the opposite sign to r²SCAN+rVV10.", "zero_point_term_to_add_eV": {"r²SCAN+rVV10": 0.01}}, {"quantity": "reaction energy", "definition": "The energy of the path's end less that of the reactants apart. It's negative where the step releases energy. The product is the minimum in which this path ends, and may not be the lowest.", "eV": {"r²SCAN+rVV10": -2.03, "HSE06-D3(BJ)": -2.18, "rev-vdW-DF2": -1.72, "RPBE": -1.18, "ωB97M-V": -1.8}, "agreement": "The slab's 4 methods with dispersion agree on the sign, and span 0.46 eV, or 23% of r²SCAN+rVV10's value. RPBE, without dispersion, has the same sign as r²SCAN+rVV10.", "zero_point_term_to_add_eV": {"r²SCAN+rVV10": 0.07}}], "rate_constants": {"about": "log₁₀ of rates in s⁻¹ over one saddle at one site, by harmonic transition-state theory. Each takes its method's energies, and r²SCAN+rVV10's quantum vibrations of the atoms that the zero-point terms cover, with those under 50 cm⁻¹ raised to that. The spread is that of the methods with dispersion. It isn't the whole error, since tunnelling, other paths, anharmonic motion and the other atoms' entropy are left out. None is given where a barrier is too low for the theory, or from a molecule that the method binds by under 3kT. They haven't been checked against measurements, and aren't rates of growth or etching.", "tables": [{"of": "From the gas over the saddle. It's for a free site and an ideal gas at 1 Torr, and holds while adsorbed molecules mostly desorb again. None is given where they would mostly fill the site.", "rates": [{"celsius": 400, "log10_per_second": {"r²SCAN+rVV10": 1.3, "HSE06-D3(BJ)": 2.2, "rev-vdW-DF2": 0.0, "RPBE": -4.6, "ωB97M-V": -1.3}, "spread_in_decades": 3.5}, {"celsius": 600, "log10_per_second": {"r²SCAN+rVV10": 1.3, "HSE06-D3(BJ)": 2.0, "rev-vdW-DF2": 0.4, "RPBE": -3.2, "ωB97M-V": -0.7}, "spread_in_decades": 2.7}, {"celsius": 800, "log10_per_second": {"r²SCAN+rVV10": 1.4, "HSE06-D3(BJ)": 2.0, "rev-vdW-DF2": 0.6, "RPBE": -2.3, "ωB97M-V": -0.2}, "spread_in_decades": 2.2}, {"celsius": 1000, "log10_per_second": {"r²SCAN+rVV10": 1.5, "HSE06-D3(BJ)": 2.0, "rev-vdW-DF2": 0.8, "RPBE": -1.6, "ωB97M-V": 0.1}, "spread_in_decades": 1.9}]}, {"of": "From the path's start over the saddle. The molecule can desorb instead, so this doesn't rank gases by how readily they react.", "rates": [{"celsius": 400, "log10_per_second": {"r²SCAN+rVV10": 7.9, "HSE06-D3(BJ)": 6.5, "rev-vdW-DF2": 7.3, "RPBE": null, "ωB97M-V": 5.9}, "spread_in_decades": 2.0}, {"celsius": 600, "log10_per_second": {"r²SCAN+rVV10": 8.9, "HSE06-D3(BJ)": 7.8, "rev-vdW-DF2": 8.4, "RPBE": null, "ωB97M-V": 7.3}, "spread_in_decades": 1.6}, {"celsius": 800, "log10_per_second": {"r²SCAN+rVV10": 9.5, "HSE06-D3(BJ)": 8.6, "rev-vdW-DF2": 9.1, "RPBE": null, "ωB97M-V": 8.2}, "spread_in_decades": 1.3}, {"celsius": 1000, "log10_per_second": {"r²SCAN+rVV10": 9.9, "HSE06-D3(BJ)": 9.2, "rev-vdW-DF2": 9.6, "RPBE": null, "ωB97M-V": 8.9}, "spread_in_decades": 1.0}]}, {"of": "Backwards from the path's end over the saddle.", "rates": [{"celsius": 400, "log10_per_second": {"r²SCAN+rVV10": -1.4, "HSE06-D3(BJ)": -1.6, "rev-vdW-DF2": -0.4, "RPBE": -0.9, "ωB97M-V": -2.3}, "spread_in_decades": 1.9}, {"celsius": 600, "log10_per_second": {"r²SCAN+rVV10": 1.9, "HSE06-D3(BJ)": 1.8, "rev-vdW-DF2": 2.7, "RPBE": 2.3, "ωB97M-V": 1.3}, "spread_in_decades": 1.4}, {"celsius": 800, "log10_per_second": {"r²SCAN+rVV10": 4.0, "HSE06-D3(BJ)": 3.9, "rev-vdW-DF2": 4.6, "RPBE": 4.3, "ωB97M-V": 3.5}, "spread_in_decades": 1.1}, {"celsius": 1000, "log10_per_second": {"r²SCAN+rVV10": 5.4, "HSE06-D3(BJ)": 5.3, "rev-vdW-DF2": 6.0, "RPBE": 5.7, "ωB97M-V": 5.0}, "spread_in_decades": 1.0}]}]}, "states": {"about": "All of these are r²SCAN+rVV10's, unless a key names another method. An atom's number is its place in the cell, and a bonded neighbour is any atom within about 1.3 times the sum of the covalent radii, which at a saddle can be a mere contact. Energies count from the surface before the step, with any arriving gas far away. An imaginary wavenumber is from DFT's curvature along a direction that the optimiser's model gave, so its size is a lower limit. Stiff vibrations are the harmonic ones above 1300 cm⁻¹, of the atoms around the reacting bonds alone. Bader's charges are left out where their basins were doubtful, and on a slab with covalent bonds between like atoms, where their signs can mislead. Löwdin's are on another scale, and are too positive by the electrons that their orbitals miss, as their mean shows. A slab's gap and edges are those of the whole thin slab at its k-points, surface states and underside included, so they aren't the material's own. Those points omit Γ, so they can overstate even the slab's gap, and serve only to compare states. Where a molecule has no bound empty level, its LUMO is a state of its box. The dipole is the whole cell's, and is positive where its positive end is on top.", "in_order": [{"state": "the surface before the step", "is": "a minimum", "lengths_Å": {"Si11–H159": 1.49}, "stiff_vibrations_per_cm": [2157, 2163], "bonded_neighbours_Å": {"Si11": "H159 1.49, Si27 2.34, Si12 2.39, Ge23 2.38", "H159": "Si11 1.49"}, "loewdin_charges_e": {"Si11": 0.17, "H159": -0.04, "mean of all atoms": 0.03}, "gap_eV": {"r²SCAN+rVV10": 1.87, "HSE06-D3(BJ)": 2.3}, "band_edges_from_the_vacuum_eV": {"r²SCAN+rVV10": {"highest_filled": -5.06, "lowest_empty": -3.19}, "HSE06-D3(BJ)": {"highest_filled": -5.27, "lowest_empty": -2.97}}, "dipole_e_Å": 0.24}, {"state": "the arriving gas", "is": "a molecule of SiCl₂", "bonded_neighbours_Å": {"Si161": "Cl162 2.08, Cl163 2.08"}, "loewdin_charges_e": {"Si161": 0.6, "mean of all atoms": 0.06}, "homo_lumo_gap_eV": {"r²SCAN+rVV10": 3.3, "HSE06-D3(BJ)": 4.12}}, {"state": "the path's start", "is": "a minimum", "energy_eV": -0.65, "lengths_Å": {"Si161–Si11": 2.93, "Si161–H159": 2.31, "Si11–H159": 1.51}, "stiff_vibrations_per_cm": [2059, 2163], "bonded_neighbours_Å": {"Si11": "H159 1.51, Si27 2.34, Si12 2.41, Ge23 2.38", "H159": "Si11 1.51", "Si161": "Cl162 2.10, Cl163 2.10, Si10 2.93"}, "loewdin_charges_e": {"Si11": 0.17, "H159": -0.03, "Si161": 0.54, "mean of all atoms": 0.03}, "gap_eV": {"r²SCAN+rVV10": 1.84, "HSE06-D3(BJ)": 2.26}, "dipole_e_Å": -0.02, "other_bonds_since_the_reactants": "Si10–Si161 formed"}, {"state": "the saddle", "is": "a saddle", "energy_eV": -0.06, "lengths_Å": {"Si161–Si11": 2.34, "Si161–H159": 1.66, "Si11–H159": 1.83}, "angles_deg": {"H159–Si11–Si161": 45, "Si11–H159–Si161": 84}, "imaginary_wavenumber_per_cm": 340, "stiff_vibrations_per_cm": [1503, 2159], "bonded_neighbours_Å": {"Si11": "H159 1.83, Si27 2.34, Si161 2.34, Si12 2.44, Ge23 2.39", "H159": "Si161 1.66, Si11 1.83", "Si161": "H159 1.66, Cl162 2.07, Cl163 2.07, Si11 2.34"}, "loewdin_charges_e": {"Si11": 0.2, "H159": -0.03, "Si161": 0.54, "mean of all atoms": 0.03}, "gap_eV": {"r²SCAN+rVV10": 1.66, "HSE06-D3(BJ)": 2.1}, "dipole_e_Å": -0.02}, {"state": "the path's end", "is": "a minimum", "energy_eV": -2.03, "lengths_Å": {"Si161–Si11": 2.33, "Si161–H159": 1.48, "Si11–H159": 3.2}, "stiff_vibrations_per_cm": [2155, 2217], "bonded_neighbours_Å": {"Si11": "Si161 2.33, Si27 2.34, Si12 2.39, Ge23 2.39", "H159": "Si161 1.48", "Si161": "H159 1.48, Cl163 2.06, Cl162 2.06, Si11 2.33"}, "loewdin_charges_e": {"Si11": -0.01, "H159": -0.08, "Si161": 0.8, "mean of all atoms": 0.03}, "gap_eV": {"r²SCAN+rVV10": 1.86, "HSE06-D3(BJ)": 2.29}, "dipole_e_Å": 0.07}]}, "structures": {"about": "Positions in Å of the reacting groups and the atoms that hold them, with the vacuum along +z. The slab is periodic in its plane, so two bonded atoms may be printed a cell apart. The minima and saddles are r²SCAN+rVV10's.", "the path's start": "Si10 3.04 7.75 15.27; Si11 8.48 7.76 15.28; Si12 10.88 7.72 15.30; Ge23 7.81 5.78 14.14; Si27 7.85 9.64 14.04; H159 8.04 7.81 16.73; Si161 5.76 7.80 16.37; Cl162 5.75 9.37 17.77; Cl163 5.75 6.09 17.60", "the saddle": "Si10 3.07 7.75 15.32; Si11 8.36 7.76 15.24; Si12 10.80 7.72 15.33; Ge23 7.81 5.75 14.07; Si27 7.82 9.67 14.02; H159 8.39 8.34 16.98; Si161 6.79 7.87 16.98; Cl162 6.03 9.65 17.72; Cl163 6.97 6.54 18.57", "the path's end": "Si10 3.03 7.74 15.32; Si11 8.47 7.77 15.29; Si12 10.86 7.72 15.29; Ge23 7.79 5.78 14.15; Si27 7.86 9.65 14.02; H159 8.74 9.00 18.23; Si161 7.80 8.13 17.48; Cl162 5.97 9.08 17.53; Cl163 7.66 6.37 18.54"}, "run_times": ["relaxations with the learned potential PET-MAD and D3(BJ) (160 atoms): 22 s on 8 vCPUs (Intel Xeon).", "search for the step's paths with the learned potential PET-MAD and D3(BJ) (163 atoms): 2,597 s on 16 vCPUs (AMD EPYC).", "r²SCAN+rVV10 relaxation in our DFT code, with the learned potential PET-MAD choosing the steps, 4 runs (160 to 163 atoms): 80 to 136 s each on 16 vCPUs (AMD EPYC).", "r²SCAN+rVV10 single point in our DFT code, with a search for lower electronic states, 7 runs (160 to 163 atoms): 138 to 336 s each on 16 vCPUs (AMD EPYC).", "r²SCAN+rVV10 relaxation of a molecule in our DFT code, with the learned potential PET-MAD choosing the steps (3 atoms): 15 s on 8 vCPUs (AMD EPYC).", "r²SCAN+rVV10 single point of a molecule in our DFT code, with a search for lower electronic states (3 atoms): 24 s on 8 vCPUs (AMD EPYC).", "r²SCAN+rVV10 search for saddles and their ends in our DFT code, with the learned potential PET-MAD choosing the steps (163 atoms): 2,132 s on 16 vCPUs (AMD EPYC).", "rev-vdW-DF2 single point of a molecule in our DFT code, with a search for lower electronic states (3 atoms): 11 s on 8 vCPUs (AMD EPYC).", "RPBE single point of a molecule in our DFT code, with a search for lower electronic states (3 atoms): 6 s on 8 vCPUs (AMD EPYC).", "HSE06-D3(BJ) single point of a molecule in our DFT code, with a search for lower electronic states (3 atoms): 16 s on 8 vCPUs (AMD EPYC).", "ωB97M-V single point of a molecule in our DFT code, with a search for lower electronic states (3 atoms): 31 s on 8 vCPUs (AMD EPYC).", "rev-vdW-DF2 single point in our DFT code, with a search for lower electronic states (160 atoms): 81 s on 16 vCPUs (AMD EPYC).", "RPBE single point in our DFT code, with a search for lower electronic states (160 atoms): 103 s on 16 vCPUs (AMD EPYC).", "HSE06-D3(BJ) single point in our DFT code, with a search for lower electronic states (160 atoms): 26 s on one H200.", "ωB97M-V single point in our DFT code, with a search for lower electronic states (160 atoms): 81 s on one H200.", "rev-vdW-DF2 single points on 3 structures in our DFT code, with a search for lower electronic states (163 atoms): 406 s on 16 vCPUs (AMD EPYC).", "RPBE single points on 3 structures in our DFT code, with a search for lower electronic states (163 atoms): 410 s on 16 vCPUs (Intel Xeon).", "HSE06-D3(BJ) single points on 3 structures in our DFT code, with a search for lower electronic states (163 atoms): 96 s on one H200.", "ωB97M-V single points on 3 structures in our DFT code, with a search for lower electronic states (163 atoms): 270 s on one H200.", "r²SCAN+rVV10 force constants by finite differences in our DFT code, 4 runs (160 to 163 atoms): 797 to 1,249 s each on 16 vCPUs (AMD EPYC).", "r²SCAN+rVV10 force constants by finite differences in our DFT code (3 atoms): 42 s on 8 vCPUs (AMD EPYC)."]}